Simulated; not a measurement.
{"material": "Mo₀.₂₅W₀.₇₅S₂ on MoSi₂N₄", "family": "stacked monolayers of unlike semiconductors", "design": {"first": "MoSi2N4", "second": "Mo0.25W0.75S2"}, "what": "The band offsets of one monolayer on another. The barrier for an electron is the second sheet's conduction edge less the first's, and for a hole the first's valence edge less the second's. Where a sheet's two faces are of different elements, the one named last faces the other sheet. A polar sheet's free structure may be given either way up. No sheet's stability was tested. Structures are Cartesian, in Å.", "method": "Each free sheet is relaxed in r²SCAN+rVV10 within its structure type, after a rough relaxation in PBEsol. Its band edges against the vacuum are HSE06's, with r²SCAN's shift by spin–orbit coupling. A slightly strained common cell, relaxed in r²SCAN+rVV10, adds the dipole that joining makes. It stands for a twisted or incommensurate stack, on which the spacing and binding depend. The sheets' mixing of states and screening of each other are left out, as are excitons, and an alloy is one ordered cell. All is in VASP, without spin polarisation.", "check_against_measurements": {"summary": "No barrier for electrons was scored against a measurement in this family. Five between dichalcogenides of Mo, W or Pt were missed by 0.07 eV on average (Baranowski 2017, Li 2021, Catanzaro 2023, Zhao 2024, Zhang 2025). The one that was found for another sheet, from MoS₂ into BN, is converted from two measurements for holes that disagree (Xing 2020, Huberich 2026), and the calculation is 1.3 eV under their mean. The barrier for holes failed its check, mostly through doubtful measurements that it missed by up to 2.8 eV, as from WSe₂ into SnS₂ (Zribi 2019). It was 0.4 to 0.5 eV too small into BN from three dichalcogenides (Ulstrup 2019, Sushko 2020, Magorrian 2022), and 0.4 too large from MoSe₂ into PbI₂ (Xiao 2020). From WS₂ into GaS it is 0.97 eV, against 0.58 for stoichiometric GaS and 0.92 for a sulphur-poor film (Lu 2021). The least change below is a guess from those misses. No binding energy was checked.", "properties": {"barrier for electrons": {"bar": "unchecked", "least_change_taken_as_resolved": "0.6 eV"}}, "failed": {"barrier for holes": "an error in a change of 1.12 eV, against a bar of 0.35 and 1.07 for predicting no change, mostly through three doubtful measurements among nine"}}, "caution": "Some of these results are doubtful; see the notes after them.", "first": {"name": "MoSi2N4", "formula": "MoSi2N4", "structure_type": "seven planes, like MoSi₂N₄", "edges_against_the_facing_vacuum_eV": {"r2SCAN": {"valence": -5.444, "conduction": -3.516}, "HSE06": {"valence": -5.892, "conduction": -3.493}, "HSE06_with_spin_orbit_shift": {"valence": -5.893, "conduction": -3.497}}, "edges_in_this_cell's_zone": ["Γ", "K"], "gap_eV": 2.396, "least_direct_gap_eV": 2.538, "vacuum_rise_from_far_to_facing_side_eV": -0.0, "before_relaxing": {"symbols": ["N", "Si", "N", "Mo", "N", "Si", "N"], "cell": [[2.9484, 0.0, 0.0], [-1.4742, 2.553389, 0.0], [0.0, 0.0, 21.283563]], "positions": [[1.4742, 0.85113, 7.0], [0.0, 1.70226, 7.643982], [0.0, 1.70226, 9.463982], [0.0, 0.0, 10.641782], [0.0, 1.70226, 11.819581], [0.0, 1.70226, 13.639581], [1.4742, 0.85113, 14.283563]]}, "relaxed": {"symbols": ["N", "Si", "N", "Mo", "N", "Si", "N"], "cell": [[2.891217, 0.0, 0.0], [-1.445609, 2.503867, 0.0], [0.0, 0.0, 20.957404]], "positions": [[1.445609, 0.834622, 7.0], [0.0, 1.669245, 7.495911], [0.0, 1.669245, 9.231317], [0.0, -0.0, 10.478702], [0.0, 1.669245, 11.726088], [0.0, 1.669245, 13.461494], [1.445609, 0.834622, 13.957404]]}}, "second": {"name": "Mo0.25W0.75S2", "formula": "MoW3S8", "structure_type": "trigonal prisms, with the metals ordered in a 2×2 cell", "edges_against_the_facing_vacuum_eV": {"r2SCAN": {"valence": -5.96, "conduction": -4.065}, "HSE06": {"valence": -6.17, "conduction": -3.912}, "HSE06_with_spin_orbit_shift": {"valence": -5.996, "conduction": -3.948}}, "edges_in_this_cell's_zone": ["K", "K"], "gap_eV": 2.048, "least_direct_gap_eV": 2.048, "vacuum_rise_from_far_to_facing_side_eV": -0.0, "before_relaxing": {"symbols": ["S", "Mo", "S", "S", "W", "S", "S", "W", "S", "S", "W", "S"], "cell": [[6.3142, 0.0, 0.0], [-3.1571, 5.468258, 0.0], [0.0, 0.0, 17.153204]], "positions": [[-0.0, 1.822753, 7.0], [0.0, 0.0, 8.576602], [-0.0, 1.822753, 10.153204], [-1.57855, 4.556881, 7.0], [-1.57855, 2.734129, 8.576602], [-1.57855, 4.556881, 10.153204], [3.1571, 1.822753, 7.0], [3.1571, 0.0, 8.576602], [3.1571, 1.822753, 10.153204], [1.57855, 4.556881, 7.0], [1.57855, 2.734129, 8.576602], [1.57855, 4.556881, 10.153204]]}, "relaxed": {"symbols": ["S", "Mo", "S", "S", "W", "S", "S", "W", "S", "S", "W", "S"], "cell": [[6.348721, 0.0, 0.0], [-3.17436, 5.498154, 0.0], [0.0, 0.0, 17.122658]], "positions": [[-0.0, 1.835131, 7.0], [-0.0, 0.0, 8.561329], [-0.0, 1.835131, 10.122658], [-1.58509, 4.580588, 7.0], [-1.58176, 2.752206, 8.561329], [-1.58509, 4.580588, 10.122658], [3.17436, 1.832718, 7.002283], [-0.0, 5.491895, 8.561329], [3.17436, 1.832718, 10.120376], [1.58509, 4.580588, 7.0], [1.58176, 2.752206, 8.561329], [1.58509, 4.580588, 10.122658]]}}, "alignment": "type I, with both carriers lowest in Mo₀.₂₅W₀.₇₅S₂", "barriers_from_first_into_second_eV": {"electron": -0.337, "hole": -0.011}, "stack": {"principal_strains": [[0.0278, 0.0278], [-0.0257, -0.0257]], "spacing_A": 3.326, "rigid_binding_meV_per_A2": 20.32, "rise_of_second_sheet_by_the_dipole_eV": 0.114, "before_relaxing": {"symbols": ["N", "Si", "N", "Mo", "N", "Si", "N", "N", "Si", "N", "Mo", "N", "Si", "N", "N", "Si", "N", "Mo", "N", "Si", "N", "N", "Si", "N", "Mo", "N", "Si", "N", "N", "Si", "N", "Mo", "N", "Si", "N", "N", "Si", "N", "Mo", "N", "Si", "N", "N", "Si", "N", "Mo", "N", "Si", "N", "N", "Si", "N", "Mo", "N", "Si", "N", "N", "Si", "N", "Mo", "N", "Si", "N", "N", "Si", "N", "Mo", "N", "Si", "N", "N", "Si", "N", "Mo", "N", "Si", "N", "N", "Si", "N", "Mo", "N", "Si", "N", "N", "Si", "N", "Mo", "N", "Si", "N", "S", "Mo", "S", "S", "W", "S", "S", "W", "S", "S", "W", "S", "S", "Mo", "S", "S", "W", "S", "S", "W", "S", "S", "W", "S", "S", "Mo", "S", "S", "W", "S", "S", "W", "S", "S", "W", "S"], "cell": [[10.714185, 0.0, 0.0], [-5.357092, 9.278756, 0.0], [0.0, 0.0, 27.275062]], "positions": [[-2.884589, 6.899588, 7.0], [-1.236252, 7.375421, 7.495911], [-1.236252, 7.375421, 9.231317], [-2.472504, 8.565006, 10.478702], [-1.236252, 7.375421, 11.726088], [-1.236252, 7.375421, 13.461494], [-2.884589, 6.899588, 13.957404], [-0.0, 6.185837, 7.0], [1.648337, 6.661671, 7.495911], [1.648337, 6.661671, 9.231317], [0.412085, 7.851255, 10.478702], [1.648337, 6.661671, 11.726088], [1.648337, 6.661671, 13.461494], [-0.0, 6.185837, 13.957404], [2.884588, 5.472087, 7.0], [4.532925, 5.94792, 7.495911], [4.532925, 5.94792, 9.231317], [3.296673, 7.137505, 10.478702], [4.532925, 5.94792, 11.726088], [4.532925, 5.94792, 13.461494], [2.884588, 5.472087, 13.957404], [5.769176, 4.758336, 7.0], [7.417513, 5.23417, 7.495911], [7.417513, 5.23417, 9.231317], [6.181261, 6.423754, 10.478702], [7.417513, 5.23417, 11.726088], [7.417513, 5.23417, 13.461494], [5.769176, 4.758336, 13.957404], [-2.060421, 4.044586, 7.0], [-0.412084, 4.520419, 7.495911], [-0.412084, 4.520419, 9.231317], [-1.648336, 5.710004, 10.478702], [-0.412084, 4.520419, 11.726088], [-0.412084, 4.520419, 13.461494], [-2.060421, 4.044586, 13.957404], [0.824168, 3.330835, 7.0], [2.472505, 3.806669, 7.495911], [2.472505, 3.806669, 9.231317], [1.236253, 4.996253, 10.478702], [2.472505, 3.806669, 11.726088], [2.472505, 3.806669, 13.461494], [0.824168, 3.330835, 13.957404], [3.708756, 2.617085, 7.0], [5.357093, 3.092918, 7.495911], [5.357093, 3.092918, 9.231317], [4.120841, 4.282503, 10.478702], [5.357093, 3.092918, 11.726088], [5.357093, 3.092918, 13.461494], [3.708756, 2.617085, 13.957404], [6.593344, 1.903334, 7.0], [8.241681, 2.379168, 7.495911], [8.241681, 2.379168, 9.231317], [7.005429, 3.568752, 10.478702], [8.241681, 2.379168, 11.726088], [8.241681, 2.379168, 13.461494], [6.593344, 1.903334, 13.957404], [9.477933, 1.189584, 7.0], [0.412084, 1.665417, 7.495911], [0.412084, 1.665417, 9.231317], [-0.824168, 2.855002, 10.478702], [0.412084, 1.665417, 11.726088], [0.412084, 1.665417, 13.461494], [9.477933, 1.189584, 13.957404], [1.648336, 0.475833, 7.0], [3.296673, 0.951667, 7.495911], [3.296673, 0.951667, 9.231317], [2.06042, 2.141251, 10.478702], [3.296673, 0.951667, 11.726088], [3.296673, 0.951667, 13.461494], [1.648336, 0.475833, 13.957404], [-0.824168, 9.040839, 7.0], [6.181261, 0.237916, 7.495911], [6.181261, 0.237916, 9.231317], [4.945009, 1.427501, 10.478702], [6.181261, 0.237916, 11.726088], [6.181261, 0.237916, 13.461494], [-0.824168, 9.040839, 13.957404], [2.06042, 8.327089, 7.0], [3.708757, 8.802922, 7.495911], [3.708757, 8.802922, 9.231317], [7.829597, 0.71375, 10.478702], [3.708757, 8.802922, 11.726088], [3.708757, 8.802922, 13.461494], [2.06042, 8.327089, 13.957404], [4.945008, 7.613338, 7.0], [-4.12084, 8.089172, 7.495911], [-4.12084, 8.089172, 9.231317], [0.0, 0.0, 10.478702], [-4.12084, 8.089172, 11.726088], [-4.12084, 8.089172, 13.461494], [4.945008, 7.613338, 13.957404], [1.204025, 4.807342, 20.275062], [0.31, 6.355838, 18.713733], [1.204025, 4.807342, 17.152404], [3.879044, 3.262919, 20.275062], [2.985498, 4.804097, 18.713733], [3.879044, 3.262919, 17.152404], [-1.475697, 3.262919, 20.272779], [2.985498, 1.721741, 18.713733], [-1.475697, 3.262919, 17.154686], [1.204025, 1.718496, 20.275062], [0.316098, 3.262919, 18.713733], [1.204025, 1.718496, 17.152404], [6.561117, 1.714423, 20.275062], [5.667093, 3.262919, 18.713733], [6.561117, 1.714423, 17.152404], [9.236136, 0.17, 20.275062], [8.34259, 1.711179, 18.713733], [9.236136, 0.17, 17.152404], [3.881396, 0.17, 20.272779], [2.985498, 7.907579, 18.713733], [3.881396, 0.17, 17.154686], [1.204025, 7.904334, 20.275062], [5.673191, 0.17, 18.713733], [1.204025, 7.904334, 17.152404], [-4.153068, 7.900261, 20.275062], [0.31, 0.17, 18.713733], [-4.153068, 7.900261, 17.152404], [-1.478049, 6.355838, 20.275062], [-2.371595, 7.897016, 18.713733], [-1.478049, 6.355838, 17.152404], [3.881396, 6.355838, 20.272779], [-2.371595, 4.81466, 18.713733], [3.881396, 6.355838, 17.154686], [6.561118, 4.811415, 20.275062], [5.673191, 6.355838, 18.713733], [6.561118, 4.811415, 17.152404]]}, "relaxed": {"symbols": ["N", "Si", "N", "Mo", "N", "Si", "N", "N", "Si", "N", "Mo", "N", "Si", "N", "N", "Si", "N", "Mo", "N", "Si", "N", "N", "Si", "N", "Mo", "N", "Si", "N", "N", "Si", "N", "Mo", "N", "Si", "N", "N", "Si", "N", "Mo", "N", "Si", "N", "N", "Si", "N", "Mo", "N", "Si", "N", "N", "Si", "N", "Mo", "N", "Si", "N", "N", "Si", "N", "Mo", "N", "Si", "N", "N", "Si", "N", "Mo", "N", "Si", "N", "N", "Si", "N", "Mo", "N", "Si", "N", "N", "Si", "N", "Mo", "N", "Si", "N", "N", "Si", "N", "Mo", "N", "Si", "N", "S", "Mo", "S", "S", "W", "S", "S", "W", "S", "S", "W", "S", "S", "Mo", "S", "S", "W", "S", "S", "W", "S", "S", "W", "S", "S", "Mo", "S", "S", "W", "S", "S", "W", "S", "S", "W", "S"], "cell": [[10.714185, 0.0, 0.0], [-5.357092, 9.278756, 0.0], [0.0, 0.0, 27.376155]], "positions": [[-2.884533, 6.899742, 7.000418], [-1.235595, 7.375536, 7.467309], [-1.236052, 7.374293, 9.208627], [-2.47227, 8.563628, 10.4359], [-1.236115, 7.373315, 11.664568], [-1.234838, 7.374137, 13.405687], [-2.885014, 6.898818, 13.871816], [0.000459, 6.185829, 7.00021], [1.649041, 6.661507, 7.467405], [1.648452, 6.662178, 9.208827], [0.412303, 7.851098, 10.435479], [1.648253, 6.662683, 11.664987], [1.649502, 6.661816, 13.405913], [0.002337, 6.186213, 13.874488], [2.884817, 5.471595, 7.00023], [4.53271, 5.947724, 7.467381], [4.532167, 5.94796, 9.208408], [3.296571, 7.138422, 10.436162], [4.531201, 5.948563, 11.663797], [4.530896, 5.948007, 13.404443], [2.883395, 5.4701, 13.871861], [5.769137, 4.758566, 7.00034], [7.417078, 5.234517, 7.467553], [7.417183, 5.234151, 9.208277], [6.180618, 6.423745, 10.436083], [7.416325, 5.234344, 11.663605], [7.415094, 5.235137, 13.403887], [5.764956, 4.757488, 13.86602], [-2.060134, 4.045173, 7.000187], [-0.411822, 4.52051, 7.4674], [-0.410719, 4.520794, 9.208913], [-1.648059, 5.709515, 10.43608], [-0.410411, 4.520979, 11.665186], [-0.411824, 4.521443, 13.406398], [-2.062462, 4.047892, 13.868507], [0.824723, 3.330384, 7.000452], [2.473145, 3.80586, 7.467702], [2.473348, 3.806454, 9.208571], [1.237007, 4.996601, 10.436286], [2.473084, 3.806282, 11.664006], [2.472131, 3.805053, 13.404503], [0.82437, 3.330524, 13.872734], [3.709302, 2.616529, 7.000213], [5.357525, 3.092951, 7.46677], [5.357219, 3.093179, 9.207872], [4.120701, 4.28274, 10.435313], [5.356559, 3.093194, 11.66082], [5.35581, 3.092585, 13.399814], [3.708747, 2.612842, 13.864908], [6.594191, 1.903793, 7.000136], [8.242319, 2.379939, 7.467087], [8.242689, 2.380493, 9.207888], [7.005584, 3.569329, 10.434686], [8.24323, 2.381379, 11.661376], [8.242338, 2.382225, 13.400737], [6.594087, 1.905353, 13.860091], [9.479021, 1.19026, 7.000569], [0.413625, 1.664931, 7.467805], [0.413522, 1.665503, 9.208539], [-0.822487, 2.855613, 10.435811], [0.414364, 1.665314, 11.66448], [0.414499, 1.665836, 13.405494], [9.479144, 1.194134, 13.867661], [1.648951, 0.474962, 7.000537], [3.297674, 0.951137, 7.467238], [3.29762, 0.950655, 9.207985], [2.061574, 2.140685, 10.435758], [3.297967, 0.949404, 11.662145], [3.298359, 0.948808, 13.401879], [1.650579, 0.473918, 13.869933], [-0.823252, 9.040772, 7.0], [6.18238, 0.238455, 7.467189], [6.18197, 0.238382, 9.207831], [4.945588, 1.427261, 10.434309], [6.182525, 0.238283, 11.660953], [6.184235, 0.238051, 13.39963], [-0.819397, 9.039011, 13.865646], [2.061358, 8.327302, 7.000334], [3.709152, 8.804147, 7.467714], [3.709316, 8.803658, 9.208325], [7.830679, 0.714743, 10.43483], [3.710103, 8.804739, 11.663871], [3.710602, 8.805911, 13.404572], [2.064061, 8.329712, 13.868053], [4.94466, 7.613504, 7.000556], [-4.12137, 8.088426, 7.467805], [-4.120819, 8.08847, 9.208495], [0.000964, 0.000156, 10.436092], [-4.121092, 8.088237, 11.665114], [-4.120942, 8.088023, 13.406712], [4.94417, 7.61389, 13.87121], [1.200718, 4.80931, 20.375161], [0.307922, 6.355026, 18.785153], [1.200852, 4.809936, 17.192042], [3.880093, 3.265142, 20.375928], [2.983831, 4.80698, 18.78558], [3.881568, 3.268974, 17.197956], [-1.475791, 3.262127, 20.373537], [2.98467, 1.723325, 18.785405], [-1.474067, 3.259942, 17.196605], [1.201916, 1.715311, 20.374197], [0.314917, 3.26252, 18.784892], [1.201577, 1.718923, 17.192124], [6.559704, 1.714911, 20.376155], [5.66724, 3.263619, 18.787245], [6.55864, 1.71401, 17.200553], [9.237636, 0.167775, 20.373815], [8.34343, 1.710007, 18.785737], [9.234565, 0.165771, 17.193447], [3.877769, 0.170167, 20.373528], [2.983664, 7.905025, 18.783695], [3.87648, 0.173379, 17.197977], [1.201066, 7.901503, 20.375272], [5.668421, 0.168864, 18.786763], [1.196652, 7.900698, 17.194759], [-4.155421, 7.903039, 20.372543], [0.308792, 0.16969, 18.78202], [-4.155139, 7.903353, 17.190602], [-1.476975, 6.355602, 20.374463], [-2.372745, 7.897723, 18.783112], [-1.475852, 6.354141, 17.192152], [3.881846, 6.356287, 20.372341], [-2.370713, 4.81242, 18.785102], [3.880652, 6.354687, 17.194211], [6.559359, 4.81051, 20.374667], [5.672137, 6.356253, 18.782247], [6.563208, 4.808079, 17.195617]]}}, "notes_on_the_results": {"warnings": ["One barrier is too near zero for this method to settle the type of alignment."]}, "run_times": ["r²SCAN+rVV10 relaxation of a free sheet in VASP, on 11×11 k-points (7 atoms): 274 s on 16 vCPUs (AMD EPYC).", "r²SCAN and HSE06 bands of a free sheet in VASP, on 18×18 k-points (7 atoms): 652 s on 16 vCPUs (AMD EPYC).", "r²SCAN bands of a free sheet with spin–orbit coupling in VASP, on 36×36 k-points (7 atoms): 865 s on 16 vCPUs (AMD EPYC).", "r²SCAN+rVV10 relaxation of a free sheet in VASP, on 5×5 k-points (12 atoms): 1,694 s on 16 vCPUs (AMD EPYC).", "r²SCAN and HSE06 bands of a free sheet in VASP, on 6×6 k-points (12 atoms): 238 s on 60 vCPUs (Intel Xeon).", "r²SCAN bands of a free sheet with spin–orbit coupling in VASP, on 6×6 k-points (12 atoms): 165 s on 60 vCPUs (Intel Xeon).", "r²SCAN+rVV10 search for the stack's spacing in VASP, on 2×2 k-points (127 atoms): 2,725 s on 60 vCPUs (Intel Xeon).", "r²SCAN+rVV10 relaxation of the stack in VASP, on 2×2 k-points, 2 runs (127 atoms): 1,190 to 1,689 s each on 60 vCPUs (Intel Xeon).", "r²SCAN+rVV10 energy and dipole of the stack in VASP, on 2×2 k-points (127 atoms): 748 s on 60 vCPUs (AMD EPYC).", "r²SCAN+rVV10 energy and dipole of the stack's lower sheet in VASP, on 2×2 k-points (91 atoms): 519 s on 60 vCPUs (Intel Xeon).", "r²SCAN+rVV10 energy and dipole of the stack's upper sheet in VASP, on 2×2 k-points (36 atoms): 289 s on 60 vCPUs (AMD EPYC)."]}